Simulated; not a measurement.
{"formula": "Ni3Mn3S8", "space_group": "R-3m", "property": "band gap", "method": {"name": "HSE06, without phonons or spin–orbit coupling", "program": "dft", "known_error": "In our tests HSE06 left no gap in two magnets that are measured to have one of about 1 eV or more."}, "notes": ["The calculation keeps the crystal's symmetry, so it could miss a gap that needs orbitals or charges to order, or atoms to pair.", "The remaining notes are on the crystal's structure and ground state.", "Without a U, r²SCAN can turn an insulating sulfide or selenide with moments into a metal, as r²SCAN did GaV₄S₈ in our tests, though most such metals had no gap in HSE06 either.", "r²SCAN can give a metal moments that are too large, or that the real one lacks, and can choose the wrong order."], "structure": {"cell": {"a": 6.821, "c": 16.761}, "sites": [["Ni", "3a", 0, 0, 0], ["Ni", "6c", 0, 0, 0.3759], ["Mn", "9d", 0.5, 0, 0.5], ["S", "6c", 0, 0, 0.2458], ["S", "18h", 0.1582, 0.8418, 0.084]], "relaxed_in": "r²SCAN", "starting_structure": "a calculated one from the Alexandria database"}, "values": {"band_gap_eV": 0.0}, "ground_state": {"method": "r²SCAN", "program": "dft", "energy_above_hull_meV_per_atom": 20, "band_gap_eV": 0.0, "magnetic_order": "ferrimagnetic"}, "notes_on_the_results": {"notes": ["It isn't counted as a half-metal in HSE06: the minority spin has a gap of 1.16 eV, but the Fermi level lies at or beyond its lower edge."]}, "run_times": {"this_property": ["HSE06 single point with band energies, 2 runs (14 atoms, 4×4×4 k-mesh, bands at 3 k-points, spin-polarised): 73 to 78 s each on 16 vCPUs (AMD EPYC).", "PBEsol+U single point (14 atoms, 16 k-points, spin-polarised): 35 s on 4 vCPUs (AMD EPYC).", "PBEsol+U search for the lowest filling of the orbitals (14 atoms, 16 k-points, spin-polarised, light settings): 57 s on 4 vCPUs (AMD EPYC).", "PBEsol+U single point, 6 runs (14 atoms, 16 k-points, spin-polarised): 7 to 24 s each on 4 vCPUs (AMD EPYC), summing to 83 s.", "Together these used 52 vCPU-minutes."]}}